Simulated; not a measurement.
{"property": "formation energy and charge levels of a defect in a 2D semiconductor or insulator", "host": "monolayer ZrSe₂ (1T)", "formula": "ZrSe2", "defect": "an adatom of F", "symbol": "F_ad", "series": ["Adatoms on monolayer ZrSe₂, with what is put in changing", "Monolayers with F as an adatom, with the host changing"], "method": "Plane-wave PAW DFT in our DFT code, on a free-standing monolayer that repeats only in its plane, with no symmetry and no vibrations. r²SCAN+rVV10 made 84 rough relaxations in a cell of 36 sites at one k-point, from different sites, remade bonds, random moves and net spins, and from the lowest neutral shapes among 120 relaxations in the learned potential PET-MAD and in another. r²SCAN+rVV10 relaxed the lowest few at each charge in the main cell of 108 sites at Γ, and HSE06, which has no dispersion here, relaxed the lowest few of those, and each charge's shape at the next. r²SCAN+rVV10 also tried HSE06's lowest. rev-vdW-DF2 relaxed only r²SCAN+rVV10's lowest, or failing that HSE06's. Each of these three functionals has its own lattice, which is held. Forces were brought under 0.025 eV/Å. The charges from −2 to +2 were tried. The screened hybrid is a single point on HSE06's structure. It is r²SCAN with a share of exact exchange that follows the sheet's calculated screening, from 7% at short range to 100% at long range. Spin–orbit coupling is only in the values that name it, which are single points with any moment along the normal. Each listed charge's lowest state in the main cell was tested by our DFT code's search for lower electronic states. A charged cell is corrected to a lone defect by our own form of the dielectric-slab correction (after Komsa and others, Phys. Rev. X 4, 031044), with r²SCAN+rVV10's static polarisabilities and the far atoms' potentials.", "lab_check_and_known_error": "This kind missed its lab check for levels, sites and ionisation energies, and passed it for the type of doping. The levels were measured by tunnelling in Mo and W dichalcogenides on substrates, while these sheets are free, and are themselves uncertain by 0.1 to 0.35 eV. With spin–orbit shifts added, HSE06's one-electron levels missed 21 measured depths by 0.30 eV on average (14% of the gap, against a mark of 10%), mostly by being shallower, and ordered 87% of clearly different pairs rightly. Its charge transition levels missed 12 by 0.29 eV (15%), the screened hybrid's by 0.27 (14%), and both ordered only 55% rightly. HSE06 had the measured type of doping in 24 of 26 cases, and the site, shape or spin in 10 of 14, some of them measured on thicker crystals, and two hosts' ionisation energies missed by 3% on average. Before doubtful measurements were set aside those were 25 of 29, 10 of 15 and, for three hosts, 6%. No formation energy was checked against a measurement. In r²SCAN+rVV10, and mostly in Mo and W dichalcogenides, a cell about twice as large moved formation energies and levels by 0.02 eV on average (under 1% of the mean energy or gap), though a shallow carrier's can move by 0.2. In that functional VASP repeated 49 formation energies to 0.02 eV on average (0.7% of their mean size), and 99 levels to under 0.01 eV (0.3% of the gap). In 59 cases from across this kind, a search with three times the starts found an HSE06 state that was over 0.1 eV lower (4% of a typical gap) at 10 of 195 charges, by up to 0.85 eV, though at none in a Mo or W dichalcogenide.", "definitions": "A defect counts as named while its guests stay near their sites and no other atom leaves its own by most of a bond. Other defects of the same atoms, such as swaps, weren't searched in full. Charge transition levels are thermodynamic, between the lowest shapes and spins found at each charge, and include the weakly screened energy of charging a sheet in vacuum. Of the band gaps, only the screened hybrid's and G₀W₀'s have that energy too, so a level just beyond another method's edge (a negative depth) can be inside a free sheet's gap. The screened hybrid's depths can be a few tenths of an eV too large, as its gap is mostly wider than G₀W₀'s and lacks spin–orbit coupling. A substrate or a dielectric would narrow the gap, and make donors and acceptors shallower. A carrier spreads over the cell if its mean weight on the outer half of the atoms is over 60% of that on all. A charge that is only such a carrier isn't counted, and a method that doesn't hold a charge has no value for its levels. A defect that is positive at mid-gap acts as a donor, and one that is negative as an acceptor, while a neutral one may still be a deep trap. There two charges are given where a level lies within 0.1 eV, and a neutral defect's spread carrier counts as given up. The screening length is 2π times the in-plane polarisability. One-electron levels are Kohn–Sham eigenvalues above that method's valence band, aligned by the far atoms with no charge correction. They're among the ten bands on either side of the last filled one, less those that spread over the cell. Without spin or spin–orbit coupling each holds two electrons. HSE06's solid reservoirs have r²SCAN+rVV10's cells, which are scaled to its own minimum unless they hold layers, chains or molecules. In a limit that is rich in one of the host's elements, the monolayer sets the other's, and no further compound is considered. A method in which the monolayer is unstable against its elements has no such limits. Heights count from the bent sheet, and nearest atoms are in Å from the defect's middle, with z along the normal. Moments are Hirshfeld's. A small v is a vacancy.", "notes": ["At the charge +2, r²SCAN+rVV10 didn't hold a further hole at the defect.", "At the charge -2, r²SCAN+rVV10 didn't hold a further electron at the defect, though a run held it with the same atoms as another defect.", "In the screened hybrid the charge +1 is stable over less than 0.15 eV, which is within the method's error."], "host_values": {"lattice_constants_Å": {"HSE06": [3.792], "r²SCAN+rVV10": [3.793], "rev-vdW-DF2": [3.777]}, "bonds_in_HSE06_Å": {"Zr–Se": [2.69]}, "band_gap_eV": {"HSE06": 1.21, "screened hybrid": 1.82, "r²SCAN+rVV10": 0.84, "rev-vdW-DF2": 0.46, "r²SCAN+rVV10 with spin–orbit coupling": 0.69, "G₀W₀ from r²SCAN, on HSE06's structure": 1.74}, "valence_band_from_the_vacuum_eV": {"HSE06": -6.18, "screened hybrid": -6.5, "r²SCAN+rVV10": -5.99, "rev-vdW-DF2": -5.76, "r²SCAN+rVV10 with spin–orbit coupling": -5.83}, "static_screening_length_in_r²SCAN+rVV10_Å": 169.1, "carriers_trapped_by_the_perfect_sheet": {"about": "In the same cells and methods, the sheet with no defect was searched for a pair of holes or of electrons that traps itself, from joined atoms and broken bonds, and in HSE06 for a single carrier, from a few distortions. A positive depth means that they are lower trapped than in the band, and a negative one that the state is metastable. No barrier to trapping was calculated, and none of this was checked against a measurement.", "states": [{"carriers": "two holes", "structure_in_HSE06": "Of the host's atoms, these have drawn together: Se–Se from 3.79 to 2.39 Å. Of the host's atoms, these have drawn apart: Se–Zr from 2.69 to 3.69 Å (×2). The sheet bends by 0.3 Å across the cell.", "transition": "(+2/0)", "above_the_valence_band_eV": {"HSE06": -0.48, "screened hybrid": -0.25, "r²SCAN+rVV10": -0.73}}]}, "formation_energy_eV_per_formula_unit": {"HSE06": -4.71, "r²SCAN+rVV10": -4.49, "rev-vdW-DF2": -3.9}}, "formation_energy_when_neutral_eV": {"caution": "Some of these results are doubtful; see the notes after them.", "from F₂ gas": {"HSE06": -1.91, "r²SCAN+rVV10": -2.27, "rev-vdW-DF2": -2.44}, "notes_on_the_results": {"caution": ["A carrier spreads over the cell, so this value depends on the cell's size. In r²SCAN+rVV10 it moves by +0.27 eV from Γ to the zone's boundary."]}}, "energy_released_as_the_free_neutral_atom_joins_the_sheet_eV": {"HSE06": 2.69, "r²SCAN+rVV10": 3.13, "rev-vdW-DF2": 3.62}, "charge_with_the_Fermi_level_at_mid_gap": {"HSE06": "-1", "screened hybrid": "-1", "r²SCAN+rVV10": "-1", "rev-vdW-DF2": "-1"}, "charges_stable_within_the_gap": {"HSE06": [0, -1], "screened hybrid": [1, 0, -1]}, "charge_transition_levels": [{"transition": "(+1/0)", "caution": "Some of these results are doubtful; see the notes after them.", "from_the_vacuum_eV": {"HSE06": -6.28, "screened hybrid": -6.49, "r²SCAN+rVV10": -6.59, "rev-vdW-DF2": -6.6, "r²SCAN+rVV10 with spin–orbit coupling": -6.72}, "above_the_valence_band_eV": {"HSE06": -0.1, "screened hybrid": 0.01, "r²SCAN+rVV10": -0.6, "rev-vdW-DF2": -0.84, "r²SCAN+rVV10 with spin–orbit coupling": -0.89}, "below_the_conduction_band_eV": {"HSE06": 1.3, "screened hybrid": 1.81, "r²SCAN+rVV10": 1.44, "rev-vdW-DF2": 1.3, "r²SCAN+rVV10 with spin–orbit coupling": 1.58}, "notes_on_the_results": {"caution": ["A carrier spreads over the cell at one of the two charges, so this value depends on the cell's size. In r²SCAN+rVV10 it moves by +0.09 eV from Γ to the zone's boundary. At the charge +1 the carrier is lower when spread over the cell in HSE06, where a higher state that holds it is counted. At the charge +1 the same atoms were 1.1 eV lower as another defect, in r²SCAN+rVV10's rough search, which isn't counted."]}}, {"transition": "(0/-1)", "caution": "Some of these results are doubtful; see the notes after them.", "from_the_vacuum_eV": {"HSE06": -5.99, "screened hybrid": -6.0, "r²SCAN+rVV10": -5.83, "rev-vdW-DF2": -5.61, "r²SCAN+rVV10 with spin–orbit coupling": -5.68}, "above_the_valence_band_eV": {"HSE06": 0.19, "screened hybrid": 0.5, "r²SCAN+rVV10": 0.16, "rev-vdW-DF2": 0.15, "r²SCAN+rVV10 with spin–orbit coupling": 0.15}, "below_the_conduction_band_eV": {"HSE06": 1.02, "screened hybrid": 1.32, "r²SCAN+rVV10": 0.69, "rev-vdW-DF2": 0.31, "r²SCAN+rVV10 with spin–orbit coupling": 0.54}, "notes_on_the_results": {"caution": ["A carrier spreads over the cell, so this is a shallow, band-like level whose depth is mostly set by the cell's size, above all in the screened hybrid. In r²SCAN+rVV10 it moves by -0.20 eV from Γ to the zone's boundary."]}}], "agreement_of_the_methods": "HSE06, r²SCAN+rVV10 and rev-vdW-DF2 agree on the sign of the formation energy from the elements, and span 0.53 eV, or 22% of the largest. HSE06, screened hybrid, r²SCAN+rVV10 and rev-vdW-DF2 agree on its charge at mid-gap. From the vacuum, the 4 functionals' (+1/0) levels span 0.32 eV, or 27% of HSE06's gap. From the vacuum, the 4 functionals' (0/-1) levels span 0.39 eV, or 32% of HSE06's gap.", "states": [{"charge": 1, "method": "HSE06", "net_spin_μB": 0, "structure": "One F lies 0.76 Å beyond the sheet's outer plane of atoms, leaning from its nearest atom, with 1 Zr at 1.95 Å. Of the host's atoms, these have drawn together: Se–Se from 3.82 to 2.44 Å. The sheet bends by 0.3 Å across the cell.", "Bader_charges_e": ["F -0.71"], "one_electron_levels_in_the_gap_eV": {"HSE06": [], "r²SCAN+rVV10 with spin–orbit coupling": []}, "charge_correction_eV": 0.4, "nearest_atoms": ["F 0.00 0.00 2.63", "Zr 0.00 -0.59 0.77", "Se 0.00 2.15 1.31", "Se -2.12 -1.94 1.84", "Se 2.12 -1.94 1.84"]}, {"charge": 0, "method": "HSE06", "net_spin_μB": 1, "structure": "One F lies 1.15 Å beyond the sheet's outer plane of atoms, in line with a site of Zr along the normal, with 1 Zr at 1.92 Å. The sheet bends by 0.4 Å across the cell.", "Bader_charges_e": ["F -0.70"], "holes_spread_over_the_cell": 1, "one_electron_levels_in_the_gap_eV": {"HSE06": [], "r²SCAN+rVV10 with spin–orbit coupling": []}, "nearest_atoms": ["F 0.00 0.00 3.13", "Zr -0.01 -0.01 1.21", "Se -0.01 2.61 2.01", "Se 2.25 -1.33 2.01", "Se -2.27 -1.32 2.01"], "next_states_found": [{"higher_by_eV": {"HSE06": 1.08}, "net_spin_μB": 1, "structure": "One F lies 0.75 Å beyond the sheet's outer plane of atoms, leaning from its nearest atom, with 1 Zr at 1.96 Å. Of the host's atoms, these have drawn together: Se–Se from 3.82 to 2.43 Å. The sheet bends by 0.3 Å across the cell."}]}, {"charge": -1, "method": "HSE06", "net_spin_μB": 0, "structure": "One F lies 1.17 Å beyond the sheet's outer plane of atoms, in line with a site of Zr along the normal, with 1 Zr at 1.93 Å. The sheet bends by 0.4 Å across the cell.", "Bader_charges_e": ["F -0.71"], "one_electron_levels_in_the_gap_eV": {"HSE06": [], "r²SCAN+rVV10 with spin–orbit coupling": []}, "charge_correction_eV": 0.44, "nearest_atoms": ["F 0.00 0.00 3.13", "Zr 0.00 0.00 1.20", "Se 2.26 -1.31 1.99", "Se 0.00 2.61 1.99", "Se -2.26 -1.31 1.99"]}], "lowest_neutral_shapes_of_the_search": [{"method": "r²SCAN+rVV10, roughly, in the small cell", "above_the_lowest_eV": 0.0, "net_spin_μB": 1, "structure": "One F lies 1.09 Å beyond the sheet's outer plane of atoms, in line with a site of Zr along the normal, with 1 Zr at 1.93 Å. The sheet bends by 0.2 Å across the cell."}, {"method": "r²SCAN+rVV10, roughly, in the small cell", "above_the_lowest_eV": 1.06, "net_spin_μB": 1, "structure": "One F lies 1.81 Å beyond the sheet's outer plane of atoms, in line with a site of Se along the normal, with 1 Se at 1.87 Å."}, {"method": "r²SCAN+rVV10, roughly, in the small cell", "above_the_lowest_eV": 1.16, "net_spin_μB": 1, "structure": "One F lies 0.69 Å beyond the sheet's outer plane of atoms, leaning from its nearest atom, with 1 Zr at 1.99 Å. Of the host's atoms, these have drawn together: Se–Se from 3.82 to 2.49 Å."}], "run_times": ["r²SCAN+rVV10 single point in our DFT code (36 atoms): 15 s on 4 vCPUs (AMD EPYC).", "r²SCAN+rVV10 rough relaxations of the search, up to eight in turn, in our DFT code, 14 runs (37 atoms): 54 to 2,094 s each on 4 vCPUs (AMD EPYC, Intel Xeon).", "relaxations with a learned potential, and not DFT (37 atoms): 13 s on one shared H100.", "relaxations with the learned potential PET-MAD, and not DFT (37 atoms): 78 s on 16 vCPUs (AMD EPYC).", "r²SCAN+rVV10 single point in our DFT code, 5 runs (108 to 109 atoms): 47 to 135 s each on 16 vCPUs (AMD EPYC, Intel Xeon).", "r²SCAN+rVV10 relaxation in our DFT code, 8 runs (109 atoms): 154 to 585 s each on 16 vCPUs (AMD EPYC, Intel Xeon).", "HSE06 single point in our DFT code (108 atoms): 17 s on one H200.", "HSE06 relaxation in our DFT code, 4 runs (109 atoms): 327 to 1,029 s each on 16 vCPUs (AMD EPYC, Intel Xeon).", "HSE06 relaxation in our DFT code, 4 runs (109 atoms): 18 to 30 s each on one H200.", "r²SCAN+rVV10 search for a lower electronic state in our DFT code, 4 runs (109 atoms): 230 to 363 s each on 16 vCPUs (AMD EPYC).", "HSE06 search for a lower electronic state in our DFT code, 4 runs (109 atoms): 46 to 70 s each on one H200.", "screened hybrid single point in our DFT code (108 atoms): 40 s on one H200.", "screened hybrid single point with a search for a lower electronic state in our DFT code, 3 runs (109 atoms): 66 to 208 s each on one H200.", "rev-vdW-DF2 single point in our DFT code (108 atoms): 76 s on 16 vCPUs (AMD EPYC).", "rev-vdW-DF2 relaxation with a search for a lower electronic state in our DFT code, 3 runs (109 atoms): 95 to 226 s each on 16 vCPUs (AMD EPYC).", "r²SCAN+rVV10 spin–orbit single point in our DFT code (108 atoms): 14 s on one H200.", "r²SCAN+rVV10 spin–orbit single point with a search for a lower electronic state in our DFT code, 3 runs (109 atoms): 26 to 42 s each on one H200."]}